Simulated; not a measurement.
{"formula": "Ca3CrTa3N8", "space_group": "R-3m", "property": "relaxed structure and formation energy", "method": {"name": "r²SCAN", "program": "dft", "known_error": "On compounds other than oxides and halides in our tests, it missed measured formation enthalpies by 0.06 eV per atom and volumes by 1.6% on average. Its competing phases and elements may have used any of our builds. Put on one zero, their energies agreed within 0.13 meV per atom in nine of ten, but about one magnetic run in fifty ended in another state."}, "notes": ["A learned potential took the relaxation's first steps, and DFT finished it. No distortion of lower symmetry was looked for, except any that an order of spins or orbitals brings, so the crystal may be unstable against one.", "The values with spin–orbit coupling rest on a further run, with no atom moved and the spins started along c. All the others leave it out.", "The hull is built from a list of measured and predicted phases of these elements, in the same method. Most of those were relaxed by a learned potential and then loosely by DFT, which in a few left the potential's cell as it was.", "In our tests the cohesive energies of 22 transition metals missed by 0.4 eV per atom on average, and a compound carries its elements' errors in proportion.", "A label such as N1 counts that element's sites, in the structure's order.", "Our list of phases has no other structure of this formula, so none was compared.", "Its gap is called direct or indirect in the zone of the magnetic cell, which is twice as large as the crystal's primitive cell and folds its bands.", "r²SCAN can choose the wrong magnetic order, or give one to a crystal that really has none."], "caution": "Some of these results are doubtful; see the notes after them.", "values": {"formation_energy_eV_per_atom": -1.302, "energy_above_hull_meV_per_atom": 55, "cohesive_energy_eV_per_atom": 6.1, "band_gap_eV": 0.24, "gap_is_direct": false, "least_direct_gap_eV": 0.41, "density_g_per_cm3": 7.36, "volume_Å3_per_atom": 12.43, "magnetic_order": "antiferromagnetic", "kind_of_order_is_decided_in_this_method": true, "net_moment_μB_per_formula_unit": 0.0, "formation_energy_with_spin_orbit_eV_per_atom": -1.299, "band_gap_with_spin_orbit_eV": 0.25, "dimensions_of_bonding": 3, "is_polar": false, "nearest_neighbours_Å": {"Ta–N": 2.09, "Cr–N": 2.12, "Ca–N": 2.4}, "neighbours": {"Ca": "6 N (2 at 2.40 and 4 at 2.47 Å) [CaN₆ octahedron, angles 79 to 101°]", "Cr": "6 N at 2.12 Å and 6 Ta at 3.11 Å [CrN₆ octahedron, angles 84 to 96°]", "Ta": "6 N (4 at 2.09 and 2 at 2.15 Å), 2 Cr at 3.11 Å and 4 Ta at 3.11 Å [TaN₆ octahedron, angles 85 to 95°]", "N1": "3 Ta at 2.15 Å and 3 Ca at 2.40 Å", "N2": "2 Ta at 2.09 Å, 1 Cr at 2.12 Å and 2 Ca at 2.47 Å"}, "shortest_distances_of_other_pairs_Å": {"Ca–Ca": 3.11, "Ca–Cr": 3.31, "Ca–Ta": 3.31}, "lowest_mixture_of_other_formulas": [{"formula": "CaTa2N4", "space_group": "Cmcm", "share_of_atoms": 0.467, "formation_energy_eV_per_atom": -1.394, "structure_is_from": "OQMD"}, {"formula": "Ca2TaN3", "space_group": "Cmc2_1", "share_of_atoms": 0.4, "formation_energy_eV_per_atom": -1.48, "structure_is_by_analogy": true}, {"formula": "CrN", "space_group": "Fm-3m", "share_of_atoms": 0.133, "formation_energy_eV_per_atom": -0.862, "structure_is_from": "the Materials Project"}], "energy_above_that_mixture_meV_per_atom": 55}, "structure": {"cell": {"a": 6.228, "c": 16.656}, "sites": [["Ca", "9d", 0.5, 0, 0.5], ["Cr", "3a", 0, 0, 0], ["Ta", "9e", 0.5, 0, 0], ["N", "6c", 0, 0, 0.2622], ["N", "18h", 0.165, 0.835, 0.6013]], "relaxed_in": "r²SCAN", "before_relaxation": {"source": "a calculated one from the Alexandria database", "space_group": "R-3m", "cell": {"a": 6.247, "c": 16.768}, "sites": [["Ca", "9d", 0.5, 0, 0.5], ["Cr", "3a", 0, 0, 0], ["Ta", "9e", 0.5, 0, 0], ["N", "6c", 0, 0, 0.2618], ["N", "18h", 0.1661, 0.8339, 0.6009]]}}, "notes_on_the_results": {"notes": ["Through its 6 N, Ca shares edges with 4 Ca, 2 Cr and 4 Ta, and corners with 6 Ta. Through its 6 N, Cr shares edges with 6 Ca and 6 Ta. Through its 6 N, Ta shares edges with 4 Ca, 2 Cr and 4 Ta, and corners with 6 Ca.", "The formation energy is relative to fcc Ca, antiferromagnetic bcc Cr, bcc Ta and N₂ molecules.", "Calculated moments can open a gap as narrow as this crystal's in one that is really a metal, as r²SCAN's do in TaSe₂, though a real gap may also be wider."]}, "run_times": {"relaxation_and_ground_state": ["The learned potential PET-OMat, first guess at the structure, which DFT may not use (15 atoms): 10 s on 4 vCPUs (AMD EPYC).", "r²SCAN single point, 3 runs (15 atoms): from 13 s (4×4×4 k-mesh, spin-polarised) to 19 s (6×6×6 k-mesh, spin-polarised, light settings) on 4 vCPUs (Intel Xeon), summing to 45 s.", "r²SCAN single point, 5 runs (spin-polarised): from 11 s (30 atoms, 108 k-points, light settings) to 62 s (30 atoms, 224 k-points) on 16 vCPUs (AMD EPYC), summing to 2.2 min.", "r²SCAN relaxation (15 atoms, 6×6×6 k-mesh, spin-polarised, 6 steps): 15 s on 16 vCPUs (AMD EPYC).", "r²SCAN single point with band energies, 4 runs (30 atoms, spin-polarised): from 20 s (36 k-points, bands at 11 k-points) to 90 s (224 k-points, bands at 116 k-points) on 16 vCPUs (AMD EPYC), summing to 3.8 min.", "r²SCAN+SOC single point with band energies (30 atoms, 36 k-points, bands at 11 k-points): 62 s on 16 vCPUs (AMD EPYC).", "Together these used 2.0 vCPU-hours."]}}